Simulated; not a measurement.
{"formula": "CaAl2(CO3)2(OH)4·4H2O", "space_group": "P-1", "property": "band gap", "method": {"name": "HSE06, without phonons or spin–orbit coupling, but for the values that name the coupling", "program": "dft"}, "values": {"band_gap_eV": 7.26, "gap_type": "direct", "valence_top_at": "Γ", "conduction_bottom_at": "Γ", "least_direct_gap_eV": 7.26, "band_gap_with_spin_orbit_eV": 7.26}, "structure": {"cell": {"a": 5.628, "b": 6.351, "c": 14.445, "alpha": 82.27, "beta": 84.13, "gamma": 85.4}, "sites": [["Ca", "2i", 0.1888, 0.391, 0.3956], ["Al", "2i", 0.0553, 0.305, 0.7986], ["Al", "2i", 0.4472, 0.6971, 0.2015], ["H", "2i", 0.0976, -0.0049, 0.3114], ["H", "2i", 0.1287, 0.9089, 0.6315], ["H", "2i", 0.0931, 0.827, 0.4492], ["H", "2i", 0.1491, 0.2523, 0.0396], ["H", "2i", 0.1832, 0.0139, 0.1688], ["H", "2i", 0.2188, 0.3911, 0.1804], ["H", "2i", 0.2637, 0.577, 0.8634], ["H", "2i", 0.3028, -0.0047, 0.8612], ["H", "2i", 0.3161, 0.712, 0.4929], ["H", "2i", 0.3653, 0.6941, 0.7196], ["H", "2i", 0.4107, 0.232, 0.071], ["H", "2i", 0.435, 0.9244, 0.7084], ["C", "2i", 0.2414, 0.7393, 0.0272], ["C", "2i", 0.3456, 0.3263, 0.62], ["O", "2i", 0.0274, 0.7259, 0.0693], ["O", "2i", 0.0449, 0.0637, 0.3692], ["O", "2i", 0.1337, 0.3493, 0.6629], ["O", "2i", 0.1428, 0.6992, 0.4911], ["O", "2i", 0.1731, 0.8874, 0.2171], ["O", "2i", 0.2068, 0.4962, 0.2255], ["O", "2i", 0.2402, 0.23, 0.0947], ["O", "2i", 0.2719, 0.7646, 0.9382], ["O", "2i", 0.2834, 0.5013, 0.8078], ["O", "2i", 0.3191, 0.1043, 0.8065], ["O", "2i", 0.3764, 0.2932, 0.5353], ["O", "2i", 0.4265, 0.727, 0.0736], ["O", "2i", 0.4315, 0.8067, 0.6714], ["O", "2i", 0.469, 0.6595, 0.3347]], "relaxed_in": "r²SCAN+rVV10", "starting_structure": "a measured one from the Crystallography Open Database"}, "ground_state": {"method": "r²SCAN+rVV10", "program": "dft", "energy_above_hull_meV_per_atom": 0, "band_gap_eV": 5.89, "magnetic_order": "none"}, "notes_on_the_results": {"notes": ["Spin–orbit coupling doesn't change the gap in r²SCAN on this structure, and so is taken not to change HSE06's.", "The remaining notes are on the crystal's structure and ground state.", "Its volume ends 6% smaller than in the measured structure from which it began. The calculation leaves out thermal and zero-point expansion."], "on_the_method": {"known_error": "In our tests on 19 crystals other than halides to which it gave over 6 eV, HSE06 missed the measured gap, mostly an edge of absorption, by 0.65 eV on average, and was usually too narrow."}}, "run_times": {"this_property": ["HSE06 single point with band energies (62 atoms, 12 k-points, bands at 6 k-points): 34 s on 16 vCPUs (Intel Xeon).", "r²SCAN single point, 2 runs (62 atoms): 13 s (80 k-points) and 16 s (24 k-points) on 16 vCPUs.", "r²SCAN single point with band energies, 2 runs (62 atoms, 24 k-points): 11 s (bands at 7 k-points) and 44 s (bands at 68 k-points) on 16 vCPUs (Intel Xeon).", "r²SCAN+SOC single point with band energies (62 atoms, 24 k-points, with a search for the band edges over many further k-points): 35 s on 16 vCPUs (Intel Xeon).", "Together these used 41 vCPU-minutes.", "Of these, the runs added for a study of the band edges with spin–orbit coupling (methods run: r²SCAN, r²SCAN+SOC) used 32 vCPU-minutes.", "A calculation may also rest on runs that weren't added for it."]}}